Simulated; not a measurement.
{"formula": "La2Ni3Zn", "space_group": "Fmmm", "property": "electric field gradients and quadrupole couplings", "method": {"name": "r²SCAN", "program": "our DFT code", "known_error": "In our tests on 74 crystals, 83 quadrupole couplings of various elements lay typically 10% from the measured ones, and within 25% four times in five, though small ones can be far off."}, "notes": ["The gradients are for atoms at rest. Vzz is the tensor's principal value of largest size. A coupling is the size of eQVzz/h, for the isotope's tabulated quadrupole moment Q (Stone, IAEA, INDC(NDS)-0833, 2021). A site's number counts its element's sites in the structure's order."], "caution": "Some of these results are doubtful; see the notes after them.", "values": {"sites": {"La1": {"Vzz_1e21_V_per_m2": -4.86, "asymmetry": 0.36, "Vzz_axis": "along a", "isotope": "139La", "quadrupole_coupling_size_MHz": 24.2, "highest_NQR_line_MHz": 5.12}, "La2": {"Vzz_1e21_V_per_m2": -4.17, "asymmetry": 0.4, "Vzz_axis": "along a", "isotope": "139La", "quadrupole_coupling_size_MHz": 20.8, "highest_NQR_line_MHz": 4.38}, "Ni1": {"Vzz_1e21_V_per_m2": 2.79, "asymmetry": 0.14, "isotope": "61Ni", "quadrupole_coupling_size_MHz": 10.9, "highest_NQR_line_MHz": 5.48}, "Ni2": {"Vzz_1e21_V_per_m2": 2.39, "asymmetry": 0.28, "isotope": "61Ni", "quadrupole_coupling_size_MHz": 9.38, "highest_NQR_line_MHz": 4.75}, "Zn": {"Vzz_1e21_V_per_m2": 6.95, "asymmetry": 0.03, "isotope": "67Zn", "quadrupole_coupling_size_MHz": 20.5, "highest_NQR_line_MHz": 6.15}}}, "structure": {"cell": {"a": 8.043, "b": 8.304, "c": 14.357}, "sites": [["La", "8f", 0.25, 0.25, 0.25], ["La", "8g", 0.2454, 0, 0], ["Ni", "8i", 0, 0, 0.1648], ["Ni", "16m", 0, 0.2465, 0.0821], ["Zn", "8i", 0, 0, 0.3341]], "relaxed_in": "r²SCAN", "starting_structure": "a calculated one from the Alexandria database"}, "ground_state": {"method": "r²SCAN", "program": "our DFT code", "energy_above_hull_meV_per_atom": 49, "magnetic_order": "none", "kind_of_order_is_decided_in_this_method": false}, "notes_on_the_results": {"notes": ["At La1, a coarser mesh of k-points changes the gradient by 5%.", "The gradient at Ni1 and Ni2 is less sure than the known error says. In our repeats of gradients over 0.3 × 10²¹ V/m² that passed our other checks, our DFT code's and VASP's sizes differed by over a quarter at 17 of 48 sites of Ni and 12 of 44 of Ir, against 4% of all others.", "At Ni1, Ni2 and Zn, a coarser mesh of k-points may change the gradient by up to a quarter, or by 0.04 × 10²¹ V/m² where it is small.", "The remaining notes are on the crystal's structure and ground state.", "The magnetic order is undecided, since the lowest states are too close to rank with confidence."]}, "run_times": {"this_property": ["Our DFT code, r²SCAN single point with electric field gradients (12 atoms, 864 k-points): 36 s on 16 vCPUs (AMD EPYC).", "Our DFT code, r²SCAN single point with electric field gradients (12 atoms, 360 k-points): 57 s on 4 vCPUs (AMD EPYC).", "Together these used 13 vCPU-minutes."]}}